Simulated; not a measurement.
{"formula": "Cs3CeCu2Br9", "space_group": "P-3m1", "property": "orbital make-up of the electronic states", "method": {"name": "r²SCAN+rVV10, with Löwdin's projections of the states", "program": "our DFT code", "known_error": "In our tests on 61 crystals, our DFT code and VASP agreed within 0.05 eV on a centre and 1 point on a share nine times in ten, but another choice of orbitals often changes a share by 10 to 60% of itself, and typically moves a centre by 0.1 eV, or by 0.3 for an early metal's d and 0.7 for a metal's p."}, "notes": ["Our DFT code projects the states on free atoms' orbitals, made orthogonal by Löwdin's method, and our own script averages over energy, so counts and shares are approximate.", "A shell's centre is the mean energy of the middle 80% of its filled states, over all its element's atoms, and its marks are the means around their 10% and 90% points. Its count includes its share of the bonds, so a formally empty shell has one too.", "Energies are from the Fermi level, and states are counted down to −12 eV, or −17 for Cs 5p, Ce 5d and Br 4p. A shell may have gaps between its marks, so its centre is a mean and needn't be a level. Weight in a distant band can pull a mark far out, and the centre too.", "Densities of states are of both spins, and are converged to about 5%, except beside narrow peaks and in dips. Those at the Fermi level are averaged over about 0.1 eV, so beside a steep edge they take in its tail.", "The empty d shell of Cs isn't projected on, though those of Ca, Sr and Ba are. So the other atoms' figures take in part of that weight, and can read up to about a fifth higher than they would beside one of those three.", "The rest of the states lies in shells that aren't named, such as most elements' outer s, or in no orbital, as between the atoms. Most metals' empty p shells aren't projected on, so their neighbours' counts and shares take in part of that weight.", "The d shell of Ce is wide enough to take in part of the neighbours' states, so its weight in the filled states and at the Fermi level can be too high.", "These states are calculated without spin–orbit coupling, which would split Br 4p, Ce 4f and Cs 5p.", "The remaining notes are on the crystal's structure and ground state.", "r²SCAN leaves the 4f electron of trivalent Ce at the Fermi level, which can make an insulator a metal. A partly filled 4f shell has several states in r²SCAN, and a calculation can end in one that is up to 0.1 eV per atom above the lowest. r²SCAN binds monovalent Cu in halides too weakly against divalent Cu and the metal, by 0.3 to 0.5 eV for each Cu atom in our tests against measurement. So it makes the real CuCl, CuBr and CuI unstable, and halides with less Cu too stable.", "Without a U, r²SCAN+rVV10 can turn an insulating oxide or halide with moments into a metal.", "r²SCAN+rVV10 can give a metal moments that are too large, or that the real one lacks, and can choose the wrong order."], "caution": "The crystal's structure or ground state is in some doubt; see the notes after the results.", "structure": {"cell": {"a": 7.638, "c": 9.43}, "sites": [["Cs", "1a", 0, 0, 0], ["Cs", "2d", "1/3", "2/3", 0.3201], ["Ce", "1b", 0, 0, 0.5], ["Cu", "2d", "1/3", "2/3", 0.8688], ["Br", "3e", 0.5, 0, 0], ["Br", "6i", 0.1747, 0.8253, 0.6758]], "relaxed_in": "r²SCAN+rVV10", "starting_structure": "a calculated one from the Alexandria database"}, "values": {"filled_shells": {"Cs 5p": {"electrons_per_atom": 6.0, "centre_eV": -7.98, "lower_mark_eV": -8.1, "upper_mark_eV": -7.8}, "Ce 5d": {"electrons_per_atom": 1.8, "centre_eV": null, "lower_mark_eV": null, "upper_mark_eV": -2.2}, "Ce 4f": {"electrons_per_atom": 1.4, "centre_eV": -0.41, "lower_mark_eV": -2.6, "upper_mark_eV": 0.0}, "Cu 3d": {"electrons_per_atom": 9.6, "centre_eV": -1.65, "lower_mark_eV": -3.4, "upper_mark_eV": -0.8}, "Br 4p": {"electrons_per_atom": 5.5, "centre_eV": -2.84, "lower_mark_eV": -4.3, "upper_mark_eV": -1.5}}, "states_at_the_fermi_level_per_eV_per_atom": 0.67, "mean_states_per_eV_per_atom_in_ranges_from_the_fermi_level": {"−1.5 to 0 eV": 0.75, "−0.3 to 0 eV": 0.29, "0 to 0.3 eV": 0.22, "0 to 1.5 eV": 0.18}, "shares_at_the_fermi_level_percent": {"Ce 4f": 54, "Cu 3d": 27, "Br 4p": 17, "Ce 5d": 1, "the rest": 1}, "states_at_the_fermi_level_per_eV_per_atom_of_its_element": {"Ce 5d": 0.055, "Ce 4f": 5.44, "Cu 3d": 1.36, "Br 4p": 0.18}}, "ground_state": {"method": "r²SCAN+rVV10", "program": "our DFT code", "energy_above_hull_meV_per_atom": 22, "magnetic_order": "ferromagnetic"}, "notes_on_the_results": {"notes": ["Part of Ce 5d lies far down, among the s bands, which pull its lower mark down to −15.0 eV, and can pull its centre too, which comes out at −4.67 eV, so neither is given as a value.", "Within 1.5 eV of the Fermi level the density of states, per eV and atom and averaged over about 0.1 eV, is highest (1.82) at −1.25 eV. It stays above half of that from −2.68 to −1.07 eV, which reaches beyond those 1.5 eV. Unaveraged, it is under 0.002, as in a gap or a very light band, from about +0.15 to +0.95 eV.", "The remaining notes are on the crystal's structure and ground state.", "The crystal's relaxation moved far from the starting structure.", "The ground state's Fermi level lies about 0.1 eV below a gap of about 0.8 eV, with 1 hole between them for every 15 atoms."]}, "run_times": {"this_property": ["Our DFT code, r²SCAN+rVV10 single point with density of states (15 atoms, 144 k-points, 700-point k-mesh for the density of states, spin-polarised): 2.6 min on 16 vCPUs (AMD EPYC)."]}}